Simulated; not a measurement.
{"formula": "Sn3P2Se6", "space_group": "P-3", "property": "plasma frequency and Fermi velocity", "method": {"name": "r²SCAN+rVV10", "program": "The DFT code and BoltzTraP2 26.3.1", "known_error": "In our tests on 28 metals, its plasma frequencies missed the measured ones by 13% in the median and were mostly too high, most of all in the magnets Fe and FeSn, at 1.7 and 2.6 times the measured."}, "caution": "Some of these results are doubtful; see the notes after them.", "structure": {"cell": {"a": 7.235, "c": 6.535}, "sites": [["Sn", "1a", 0, 0, 0], ["Sn", "2d", "1/3", "2/3", 0.3459], ["P", "2d", "1/3", "2/3", 0.8909], ["Se", "6g", 0.0909, 0.3627, 0.7272]], "relaxed_in": "r²SCAN+rVV10", "starting_structure": "a calculated one from the Alexandria database"}, "values": {"plasma_frequency_eV": null, "rms_fermi_velocity_1e5_m_per_s": null, "resistivity_times_mean_free_path_1e-16_ohm_m2": null}, "ground_state": {"method": "r²SCAN+rVV10", "program": "dft", "energy_above_hull_meV_per_atom": 151, "magnetic_order": "none"}, "notes_on_the_results": {"notes": ["BoltzTraP2 interpolated the bands from 386 irreducible k-points. The sums over the Fermi surface are at 300 K, without spin–orbit coupling. The plasma frequency is Drude's, unscreened. All electrons are taken to have one mean free path λ, which isn't calculated. Correlations that make electrons heavier are left out. The figures below failed a check, so they are only a guide, and aren't given as values.", "The plasma frequency is 0.23 eV in the ab plane and 0.17 along c, with a root mean square of 0.21. The root-mean-square velocity is 2.40 × 10⁵ m/s. On their own k-mesh, these sums have 0.008 states per eV and atom at the Fermi level.", "The resistivity times λ is 2600 × 10⁻¹⁶ Ω m² in the ab plane and 4000 along c, with a harmonic mean of 2900. A product of over 999 isn't given as a value, since it is only rough, and the k-mesh's noise can make it far too low.", "With under 0.02 states per eV and atom at the Fermi level the sums are unsure, since the k-meshes may miss or misjudge such small pockets of carriers. The valence and conduction bands overlap by next to nothing, if at all, so the number of carriers depends strongly on the temperature.", "A plasma frequency under 0.2 eV may be mostly the k-mesh's noise.", "The remaining notes are on the crystal's structure and ground state.", "The ground state's bands, in r²SCAN+rVV10, touch or overlap only slightly, and that functional can close a real gap."]}, "run_times": {"this_property": ["r²SCAN+rVV10 single point with band energies, 5 runs (11 atoms, 150 k-points): from 11 s (bands at 58 k-points) to 24 s (bands at 320 k-points) on 16 vCPUs (AMD EPYC), summing to 94 s.", "BoltzTraP2, band interpolation and Boltzmann transport, 3 runs (11 atoms, 4 bands): from 2 s (58 irreducible k-points) to 2 s (386 irreducible k-points) on 4 vCPUs (AMD EPYC), summing to 6 s.", "Together these used 25 vCPU-minutes."]}}